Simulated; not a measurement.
{"formula": "CrMnCo2", "space_group": "I4/mmm", "property": "Bader charges", "method": {"name": "r²SCAN, with Bader's analysis of the density", "program": "our DFT code", "known_error": "In our tests on over 100 crystals, our DFT code's and VASP's mean charges of an element differed by 0.01 e in the median, and by about 0.3 e at most, in perchlorates, where our DFT code's match a calculation with all the electrons."}, "notes": ["A Bader charge is not an oxidation state: in a salt it's usually smaller, and in an alloy it also counts how the atoms share the space.", "Our own script averages the atoms' charges, and gives any maximum of the density on a bond between two like atoms of a non-metal or metalloid to those atoms.", "Electrons between the atoms, as in an electride, count as an atom's unless the density has a maximum there.", "The remaining notes are on the crystal's structure and ground state.", "r²SCAN puts the magnetic metals Cr, Fe and Co too low in energy beside many of their compounds, so one that has been made can seem unstable, most of all where that element is among its competing phases.", "r²SCAN can give a metal moments that are too large, or that the real one lacks, and can choose the wrong order."], "caution": "The crystal's structure or ground state is in some doubt; see the notes after the results.", "values": {"mean_charges_e": {"Cr": 0.5, "Mn": 0.25, "Co": -0.37}, "mean_basin_volumes_Å3": {"Cr": 11.0, "Mn": 11.6, "Co": 12.7}}, "structure": {"cell": {"a": 3.524, "c": 7.743}, "sites": [["Cr", "2a", 0, 0, 0], ["Mn", "2b", 0, 0, 0.5], ["Co", "4d", 0, 0.5, 0.25]], "relaxed_in": "r²SCAN", "starting_structure": "a calculated one from the Alexandria database"}, "ground_state": {"method": "r²SCAN", "program": "our DFT code", "energy_above_hull_meV_per_atom": 152, "magnetic_order": "antiferromagnetic"}, "notes_on_the_results": {"notes": ["The remaining notes are on the crystal's structure and ground state.", "Another structure of this formula, one from Alexandria in space group P4/mmm, lies 11 meV per atom below the crystal.", "In its magnetic order, a distortion shifts atoms by up to 0.08 Å, which is averaged out in the structure that is given."]}, "run_times": {"this_property": ["Our DFT code, r²SCAN single point with Bader charges (8 atoms, 968 k-points, spin-polarised): 4.8 min on 4 vCPUs (Intel Xeon)."]}}